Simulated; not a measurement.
{"series": "Ions by the loss of CO from MoClₙ(CO)2, in the gas", "what_changes": "the number of Cl ligands, n", "about": "These values are gathered from the members' own records, and the series may have further members that aren't given here. A pair of members is compared in the methods that have both. The methods disagree on it if two put it in opposite orders, each by more than any stated margin, and it's otherwise too close to tell if one is within that margin. Signs are counted likewise. A percentage is null where the mean size is within the margin. Agreement between methods doesn't show that they're right.", "quantities": [{"quantity": "the threshold at 0 K of dissociative ionisation, in eV", "methods_and_checks": ["A threshold is the least energy that an electron has to bring for the parts at rest, with no barrier or resonance calculated, and a negative one means that the step gives out energy. Single points in PySCF, in a triple-zeta basis with diffuse functions (quadruple zeta for CCSD(T)), on ωB97X-D3(BJ) structures, with a shared spin–orbit shift and, unless the value is vertical, zero-point energy. A member may never have been made. Each ion has the lowest form that any start reached. Other isomers weren't searched for, and may lie lower. The check that follows covers only the members that are marked as within it. On 16 measured thresholds of dissociative ionisation (of halomethanes, three hydrides and three carbonyls), ωB97M-V is off by a mean of 0.25 eV (2.1%), which passes the limit of 3% that was set beforehand, as do its trends."], "members": [{"member": "e⁻ + Mo(CO)2 → Mo(CO)⁺ + CO + 2 e⁻", "note": "CCSD(T) is unsure, since its triples move it by 0.85 eV for this value. The singlet of Mo(CO)2 lies too close to its triplet to be sure of its spin.", "ωB97M-V": 7.72, "PBE0-D3(BJ)": 8.34, "r²SCAN-D4": 8.65, "B2GP-PLYP-D3(BJ)": 8.38, "CCSD(T)": 8.02}, {"member": "e⁻ + MoCl(CO)2 → MoCl(CO)⁺ + CO + 2 e⁻", "note": "The methods disagree on the spin of MoCl(CO)2: the doublet is lower in B2GP-PLYP-D3(BJ), by up to 0.02 eV. The relaxed MoCl(CO)2 is taken as the quartet in every method.", "ωB97M-V": 9.09, "PBE0-D3(BJ)": 9.51, "r²SCAN-D4": 9.69, "B2GP-PLYP-D3(BJ)": 9.42, "CCSD(T)": 9.27}, {"member": "e⁻ + MoCl2(CO)2 → MoCl2(CO)⁺ + CO + 2 e⁻", "ωB97M-V": 9.73, "PBE0-D3(BJ)": 10.11, "r²SCAN-D4": 10.27, "B2GP-PLYP-D3(BJ)": 10.04, "CCSD(T)": 9.87}], "agreement": {"margin": 0.05, "all methods": {"on_each_member's_sign": {"agree": 3, "disagree": 0}, "on_each_pair's_order": {"agree": 3, "disagree": 0}}, "PBE0-D3(BJ) against ωB97M-V": {"on_each_member's_sign": {"agree": 3, "disagree": 0}, "on_each_pair's_order": {"agree": 3, "disagree": 0}, "mean_difference": 0.473, "mean_absolute_difference_as_percent_of_the_mean_size": 5.4, "mean_absolute_difference_in_changes_between_members_as_percent_of_their_mean_size": 11.9}, "r²SCAN-D4 against ωB97M-V": {"on_each_member's_sign": {"agree": 3, "disagree": 0}, "on_each_pair's_order": {"agree": 3, "disagree": 0}, "mean_difference": 0.69, "mean_absolute_difference_as_percent_of_the_mean_size": 7.8, "mean_absolute_difference_in_changes_between_members_as_percent_of_their_mean_size": 19.4}, "B2GP-PLYP-D3(BJ) against ωB97M-V": {"on_each_member's_sign": {"agree": 3, "disagree": 0}, "on_each_pair's_order": {"agree": 3, "disagree": 0}, "mean_difference": 0.433, "mean_absolute_difference_as_percent_of_the_mean_size": 4.9, "mean_absolute_difference_in_changes_between_members_as_percent_of_their_mean_size": 17.4}, "CCSD(T) against ωB97M-V": {"on_each_member's_sign": {"agree": 3, "disagree": 0}, "on_each_pair's_order": {"agree": 3, "disagree": 0}, "mean_difference": 0.207, "mean_absolute_difference_as_percent_of_the_mean_size": 2.3, "mean_absolute_difference_in_changes_between_members_as_percent_of_their_mean_size": 8.0}}}, {"quantity": "the threshold at 0 K of dissociative attachment, with the electron on what remains, in eV", "methods_and_checks": ["A threshold is the least energy that an electron has to bring for the parts at rest, with no barrier or resonance calculated, and a negative one means that the step gives out energy. Single points in PySCF, in a triple-zeta basis with diffuse functions (quadruple zeta for CCSD(T)), on ωB97X-D3(BJ) structures, with a shared spin–orbit shift and, unless the value is vertical, zero-point energy. A member may never have been made. Each ion has the lowest form that any start reached. Other isomers weren't searched for, and may lie lower. Thresholds of attachment aren't checked against measurements."], "members": [{"member": "e⁻ + Mo(CO)2 → Mo(CO)⁻ + CO", "note": "The methods disagree on the spin of Mo(CO)⁻: the doublet is lower in B2GP-PLYP-D3(BJ), by up to 0.11 eV. The relaxed Mo(CO)⁻ is taken as the quartet in every method. The singlet of Mo(CO)2 lies too close to its triplet to be sure of its spin. Its own record has more doubts.", "ωB97M-V": 0.72, "PBE0-D3(BJ)": 1.13, "r²SCAN-D4": 1.25, "B2GP-PLYP-D3(BJ)": 1.38, "CCSD(T)": 0.71}, {"member": "e⁻ + MoCl(CO)2 → MoCl(CO)⁻ + CO", "note": "The methods disagree on the spin of MoCl(CO)2: the doublet is lower in B2GP-PLYP-D3(BJ), by up to 0.02 eV. The relaxed MoCl(CO)2 is taken as the quartet in every method.", "ωB97M-V": -0.14, "PBE0-D3(BJ)": 0.0, "r²SCAN-D4": 0.05, "B2GP-PLYP-D3(BJ)": 0.13, "CCSD(T)": -0.25}, {"member": "e⁻ + MoCl2(CO)2 → MoCl2(CO)⁻ + CO", "ωB97M-V": -0.84, "PBE0-D3(BJ)": -0.53, "r²SCAN-D4": -0.37, "B2GP-PLYP-D3(BJ)": -0.51, "CCSD(T)": -0.86}], "agreement": {"margin": 0.05, "all methods": {"on_each_member's_sign": {"agree": 2, "disagree": 1}, "on_each_pair's_order": {"agree": 3, "disagree": 0}}, "PBE0-D3(BJ) against ωB97M-V": {"on_each_member's_sign": {"agree": 2, "disagree": 0, "too_close_to_tell": 1}, "on_each_pair's_order": {"agree": 3, "disagree": 0}, "mean_difference": 0.287, "mean_absolute_difference_as_percent_of_the_mean_size": 50.6, "mean_absolute_difference_in_changes_between_members_as_percent_of_their_mean_size": 17.3}, "r²SCAN-D4 against ωB97M-V": {"on_each_member's_sign": {"agree": 2, "disagree": 0, "too_close_to_tell": 1}, "on_each_pair's_order": {"agree": 3, "disagree": 0}, "mean_difference": 0.397, "mean_absolute_difference_as_percent_of_the_mean_size": 70.0, "mean_absolute_difference_in_changes_between_members_as_percent_of_their_mean_size": 21.8}, "B2GP-PLYP-D3(BJ) against ωB97M-V": {"on_each_member's_sign": {"agree": 2, "disagree": 1}, "on_each_pair's_order": {"agree": 3, "disagree": 0}, "mean_difference": 0.42, "mean_absolute_difference_as_percent_of_the_mean_size": 74.1, "mean_absolute_difference_in_changes_between_members_as_percent_of_their_mean_size": 25.0}, "CCSD(T) against ωB97M-V": {"on_each_member's_sign": {"agree": 3, "disagree": 0}, "on_each_pair's_order": {"agree": 3, "disagree": 0}, "mean_difference": -0.0467, "mean_absolute_difference_as_percent_of_the_mean_size": 8.2, "mean_absolute_difference_in_changes_between_members_as_percent_of_their_mean_size": 6.4}}}]}